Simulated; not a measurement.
{"formula": "GaV2O6", "space_group": "P4_2nm", "property": "Bader charges", "method": {"name": "r²SCAN+U (U = 1 eV on V), with Bader's analysis of the density", "program": "our DFT code", "known_error": "In our tests on over 100 crystals, our DFT code's and VASP's mean charges of an element differed by 0.01 e in the median, and by about 0.3 e at most, in perchlorates, where our DFT code's match a calculation with all the electrons."}, "notes": ["Sites are numbered by element in the order of the structure's list, and are given only where an element's atoms differ by 0.05 e or more.", "A Bader charge is not an oxidation state: in a salt it's usually smaller, and in an alloy it also counts how the atoms share the space.", "Our own script averages the atoms' charges, and gives any maximum of the density on a bond between two like atoms of a non-metal or metalloid to those atoms.", "The remaining notes are on the crystal's structure and ground state.", "r²SCAN+U can choose the wrong magnetic order, or give one to a crystal that really has none.", "A U can give moments to a compound with one d electron that really has none, as it does the metal SrVO₃, and VO₂, whose ions really pair.", "With a U, an order of the d orbitals can distort a crystal far more than it really does."], "caution": "The crystal's structure or ground state is in some doubt; see the notes after the results.", "values": {"mean_charges_e": {"Ga": 2.05, "V": 2.33, "O": -1.12}, "charges_of_unlike_sites_e": {"V1": 2.25, "V2": 2.42, "O1": -1.08, "O2": -1.16, "O3": -1.12}, "mean_basin_volumes_Å3": {"Ga": 6.8, "V": 6.5, "O": 11.4}}, "structure": {"cell": {"a": 4.475, "c": 8.791}, "sites": [["Ga", "2a", 0, 0, 0], ["V", "2a", 0, 0, 0.3309], ["V", "2a", 0, 0, 0.6581], ["O", "4c", 0.1935, 0.1935, 0.5122], ["O", "4c", 0.2034, 0.2034, 0.8328], ["O", "4c", 0.2041, 0.2041, 0.1724]], "relaxed_in": "r²SCAN+U (U = 1 eV on V)", "starting_structure": "a calculated one from the Alexandria database"}, "ground_state": {"method": "r²SCAN+U", "program": "our DFT code", "energy_above_hull_meV_per_atom": 60, "magnetic_order": "antiferromagnetic", "kind_of_order_is_decided_in_this_method": false}, "notes_on_the_results": {"notes": ["The remaining notes are on the crystal's structure and ground state.", "The crystal's relaxation began in space group P4_2/mnm with 18 atoms in the primitive cell, and didn't keep that symmetry.", "The magnetic order is undecided, since the lowest states are too close to rank with confidence.", "The gap depends on the order: in r²SCAN+U and on the same k-points, another state, with a net moment of 1.0 μB per formula unit, has a gap that is 0.38 eV narrower."]}, "run_times": {"this_property": ["Our DFT code, r²SCAN+U single point with Bader charges (36 atoms, 147 k-points, spin-polarised): 44 s on 16 vCPUs (AMD EPYC)."]}}